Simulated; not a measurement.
{"formula": "V4Mo3Mn", "space_group": "P4/mmm", "property": "magnetocrystalline anisotropy and orbital moments", "method": {"name": "r²SCAN with spin–orbit coupling, in the projected form, by second variation, summed by tetrahedra", "program": "dft", "known_error": "On 20 ferromagnetic metals in our tests, given their measured structures and orders, it had the measured easy direction for 16 and the anisotropy constant within a factor of two for 10, but another order can reverse its sign. r²SCAN has no unique form for spins that can tilt. On 60 random magnets with small cells, in the DFT code but with smearing, older PAW data and coarser k-meshes, the spin–orbit part in its multicollinear form, which we trust less, differed from the projected form's by a median of 21%, and had the other sign for 6. In the projected form, second variation came within 10% of self-consistent runs for 56 of the 58 of those that had both."}, "notes": ["The anisotropy is for 0 K, and includes the dipolar energy. We haven't tested the orbital moments against measurements.", "The remaining notes are on the crystal's structure and ground state.", "r²SCAN can give a metal moments that are too large, or that the real one lacks, and can choose the wrong order."], "caution": "The crystal's structure or ground state is in some doubt; see the notes after the results.", "structure": {"cell": {"a": 3.047, "c": 12.154}, "sites": [["V", "2g", 0, 0, 0.1264], ["V", "2g", 0, 0, 0.3769], ["Mo", "1c", 0.5, 0.5, 0], ["Mo", "2h", 0.5, 0.5, 0.2527], ["Mn", "1d", 0.5, 0.5, 0.5]], "relaxed_in": "r²SCAN", "starting_structure": "a calculated one from the Alexandria database"}, "values": {"anisotropy_constant_MJ_per_m3": -0.29, "anisotropy_energy_meV_per_magnetic_atom": -0.067, "easy_plane_at_right_angles_to": "c", "direction_is_clear_of_the_k_point_error": true, "orbital_moments_μB": {"spins along c": {"V1": -0.003, "V2": -0.028, "Mo2": -0.004, "Mn": 0.011}, "spins along a": {"V1": -0.003, "V2": -0.028, "Mo2": -0.006, "Mn": 0.011}}}, "ground_state": {"method": "r²SCAN", "program": "dft", "energy_above_hull_meV_per_atom": 27, "magnetic_order": "antiferromagnetic", "kind_of_order_is_decided_in_this_method": false}, "notes_on_the_results": {"notes": ["In the calculated order, spins are opposed in all of the Mn–V2 pairs at 2.62 Å and in none of the V2–V2 pairs at 2.99 Å. An element's sites are numbered as they come in the structure. The real crystal's pattern can be another.", "Spin–orbit coupling is added to the collinear state by second variation. In r²SCAN the spin moments within atomic spheres are V1 ±0.05, V2 ±1.34, Mo2 ±0.28, Mn ±2.89 μB. The magnetic atoms are taken to be those of V2 and Mn.", "The spins lie in the plane at right angles to c. Along c they cost 0.067 meV per magnetic atom more, so K = −0.285 MJ/m³, to within about 0.028 from the k-points and how they are summed.", "In meV per magnetic atom, the energy along a less that along c is made of −0.042 from spin–orbit coupling in second variation with smearing, −0.013 from removing the smearing and −0.011 from the dipolar fields between the atoms (without a sample's shape). Half the change in each element's spin–orbit energy is V −0.014, Mo −0.032, Mn +0.003. That splits what two elements cause together equally between them, and would add up to the first part if second order were exact.", "Orbital moments are means over a site's atoms, projected on orthogonalised (Löwdin) atomic orbitals, in second variation, and positive where parallel to the atom's spin.", "The dipolar part is summed over the spin density of the run without spin–orbit coupling. It leaves out each atom's field on itself, taking an atom to be all the points that lie nearest to it.", "In its projected form, r²SCAN sees the spin density only along the direction that is being tested, so a tilt of the spins away from that direction has no exchange field.", "The finest k-mesh has 1,296 points. The directions' energies are summed on it by tetrahedra, which have no smearing but converge more slowly with the k-mesh. The density, the spin and orbital moments and the elements' shares have a Gaussian smearing of 0.1 eV. The PAW data and the cutoff, of 528 eV, are the defaults of the DFT code.", "The remaining notes are on the crystal's structure and ground state.", "The magnetic order is undecided, since the lowest states are too close to rank with confidence."]}, "run_times": {"this_property": ["r²SCAN single point (16 atoms, 162 k-points, spin-polarised): 43 s on 4 vCPUs (Intel Xeon).", "NumPy and SciPy, dipolar sum over the spin density: 9 s on 4 vCPUs (Intel Xeon).", "r²SCAN single point with force-theorem magnetic anisotropy, continued from the converged state, 2 runs (16 atoms, 162 k-points, spin-polarised): 2.1 min and 5.8 min (1,296-point k-mesh for the non-self-consistent bands) on 4 vCPUs (Intel Xeon).", "Together these used 35 vCPU-minutes."]}}